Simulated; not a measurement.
{"material": "amorphous Sb₁₉Ge₁₈Se₄₅Te₁₈", "nominal_atomic_percent": {"Ge": 18.0, "Sb": 19.0, "Se": 45.0, "Te": 18.0}, "how_its_cells_were_made": "A learned potential (a NEP) cooled 6 melts of about 100 atoms (starting temperature 1200 K) at 0.7 K/ps, under 0.3 GPa, and another, PET-MAD, annealed them. VASP, in r²SCAN+rVV10 without spin, then relaxed each glass's atoms and volume at 0 K. The melts were cooled under a load, which was chosen to bring six trial glasses near their measured densities. So fast a quench leaves more disorder than a real glass has, and the composition may really crystallise or unmix.", "cell": "Number 4 of 6. One cell's values scatter about the glass's.", "atoms_in_the_cell": {"Ge": 18, "Sb": 20, "Se": 46, "Te": 18}, "structure": {"method": "A learned potential's quench, last relaxed in r²SCAN+rVV10 by our DFT code.", "cubic_cell_side_angstrom": 14.72, "positions_angstrom": {"Ge": [[5.64, 5.33, 8.16], [13.1, 7.11, 9.94], [4.62, 11.65, 5.48], [10.29, 12.6, 8.1], [13.5, 7.39, 0.97], [3.44, 4.24, 12.87], [12.79, 13.92, 10.84], [8.18, 12.36, 5.25], [5.35, 9.97, 14.26], [9.64, 13.3, 11.81], [0.4, 0.83, 8.58], [6.68, 3.75, 12.1], [9.98, 5.39, 10.1], [4.93, 10.89, 11.96], [0.06, 7.73, 5.26], [9.86, 2.04, 11.37], [12.58, 13.92, 6.63], [12.59, 10.39, 1.28]], "Sb": [[7.49, 7.15, 5.34], [4.3, 4.39, 4.69], [3.56, 8.34, 5.49], [12.81, 13.7, 1.19], [3.43, 2.11, 1.61], [1.39, 11.87, 13.68], [8.56, 11.0, 1.55], [1.4, 1.1, 12.16], [2.84, 3.3, 8.58], [9.47, 13.78, 1.76], [9.26, 3.22, 4.39], [12.29, 8.17, 12.25], [11.61, 4.64, 0.8], [4.89, 6.39, 0.28], [1.16, 11.59, 5.04], [11.83, 6.68, 6.43], [8.55, 9.67, 12.09], [1.5, 8.35, 11.75], [13.16, 2.74, 4.83], [2.26, 1.0, 4.98]], "Se": [[5.47, 10.01, 6.85], [8.32, 12.02, 13.32], [2.65, 0.67, 9.27], [9.4, 14.23, 4.34], [0.71, 7.15, 9.51], [13.21, 0.11, 4.54], [12.63, 8.37, 4.55], [14.49, 13.37, 7.94], [2.64, 5.0, 0.28], [6.79, 4.63, 6.15], [0.37, 13.28, 11.75], [5.3, 3.39, 9.52], [8.04, 12.17, 7.62], [3.26, 10.55, 3.75], [12.02, 8.53, 8.33], [3.31, 13.69, 13.91], [1.73, 7.14, 3.75], [0.09, 2.65, 7.11], [13.95, 6.62, 13.47], [11.08, 3.18, 6.31], [6.65, 10.25, 10.44], [7.2, 8.49, 14.07], [10.9, 0.2, 8.0], [2.85, 10.48, 10.86], [6.59, 7.13, 9.3], [12.23, 4.95, 9.38], [11.36, 14.62, 12.81], [1.88, 3.21, 3.46], [8.41, 0.14, 10.56], [4.79, 2.31, 13.07], [5.0, 5.99, 12.35], [14.27, 5.78, 6.51], [0.01, 9.34, 1.59], [3.66, 14.67, 3.1], [13.9, 1.53, 10.57], [12.33, 11.83, 14.15], [3.5, 6.06, 7.5], [12.16, 11.87, 3.04], [13.75, 5.35, 2.15], [8.75, 3.51, 9.45], [14.21, 9.96, 11.73], [6.1, 13.24, 4.58], [3.49, 8.6, 0.16], [4.26, 2.17, 6.26], [2.87, 12.92, 6.51], [11.72, 11.73, 6.41]], "Te": [[9.83, 5.8, 12.61], [5.83, 11.72, 1.42], [12.62, 3.2, 13.36], [0.86, 13.14, 1.46], [9.12, 7.55, 8.78], [9.39, 5.95, 3.58], [7.33, 0.33, 0.34], [14.58, 1.64, 14.59], [11.14, 2.35, 2.39], [5.45, 7.45, 3.45], [11.04, 8.34, 0.96], [0.96, 9.54, 6.99], [4.92, 13.47, 11.91], [8.6, 2.63, 13.99], [1.45, 4.08, 11.29], [8.94, 10.11, 4.23], [10.79, 11.41, 10.36], [5.82, 3.35, 2.53]]}}, "density": {"method": "The volume that VASP's r²SCAN+rVV10 gave after the learned potential's quench.", "known_error": "It was about 4% under the measured density in 32 chalcogenide glasses and films.", "g_per_cm3": 5.04}, "thermal_conductivity": {"method": "Calculated by the harmonic theory of Allen and Feldman, in r²SCAN+rVV10 without spin, by our plane-wave PAW DFT code. That relaxed the cell's atoms again at its volume, to 0.003 eV/Å, and found its force constants by perturbation theory, at 300 eV and Γ. They were interpolated to 4×4×4 wavevectors, with the long-ranged forces of the Born charges. A mode's diffusivity sums its couplings to the others by the heat flux, and we gave that sum's delta function a Gaussian's standard deviation of 0.34 meV, which is four spacings of the lower half of the modes. The modes have Bose–Einstein statistics, and the structure is frozen at every temperature. Anharmonicity, the long free paths of sound waves, any electrons' heat and a film's interfaces are left out.", "known_error": "It usually reads low, and it failed its check on changes. For about 35 chalcogenide glasses and films at room temperature, it gave a median of about 0.75 of the measured value, and 0.6 to 1.15 for eight in ten. Most bulk selenides read about 0.7, as did Ge₂Sb₂Te₅, the best-measured film, while one laboratory's films and two Te-rich glasses mostly read high. It followed the changes among bulk Ge–Ga–Se glasses, but among like tellurides it did worse than assuming none. Other temperatures are unchecked, and many such glasses soften or crystallise below 600 K.", "at_300_k_w_per_m_k": 0.137, "along_x_y_and_z_at_300_k_w_per_m_k": [0.15, 0.136, 0.126], "by_temperature_w_per_m_k": {"100 K": 0.126, "150 K": 0.132, "200 K": 0.135, "250 K": 0.136, "300 K": 0.137, "400 K": 0.138, "500 K": 0.138, "600 K": 0.138}}, "dielectric_response": {"method": "Perturbation theory in r²SCAN+rVV10 by our DFT code, on one shifted k-point, with the ions' part from the harmonic modes at Γ. One soft mode can dominate that part in a cell.", "known_error": "These weren't checked against measurements, and defect levels in a quenched cell's gap can inflate them. In 99 chalcogenide cells the electronic constant was a median 6% above that of a method in VASP, and the static one 9%. In this cell, the program warned that the k-points may be too few for this response.", "electronic_dielectric_constant": 10.5, "static_dielectric_constant": 22.9, "mean_born_charges_e": {"Ge": 2.47, "Sb": 3.12, "Se": -1.81, "Te": -1.32}}, "run_times": ["r²SCAN+rVV10 relaxation, perturbation theory with a field and Allen–Feldman sums in our DFT code (102 atoms): 2,766 s on 16 vCPUs (AMD EPYC)."]}